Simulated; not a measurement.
{"formula": "C2H6MnO6S", "space_group": "Fddd", "property": "altermagnetism and spin splitting", "method": {"name": "r²SCAN+U+rVV10 (U = 1.7 eV on Mn)", "program": "dft", "known_error": "Its classing of a given order agreed with a second analysis for all 137 antiferromagnets in our tests, so it is as sure as the calculated order and structure."}, "notes": ["The remaining notes are on the crystal's structure and ground state.", "In our tests on oxides of divalent Mn or Ni, the gap in r²SCAN with a U was mostly too narrow, by up to 1.8 eV.", "r²SCAN+U+rVV10 can choose the wrong magnetic order, or give one to a crystal that really has none."], "structure": {"origin_choice": 2, "cell": {"a": 12.4, "b": 13.264, "c": 13.998}, "sites": [["Mn", "16g", 0.125, 0.125, 0.3071], ["H", "32h", 0.0182, 0.3615, 0.7748], ["H", "32h", 0.0554, 0.0233, 0.5945], ["H", "32h", 0.0784, 0.2769, 0.4367], ["C", "32h", 0.0107, 0.282, 0.7939], ["O", "32h", 0.0468, 0.35, 0.1766], ["O", "32h", 0.0663, 0.0279, 0.1947], ["O", "32h", 0.106, 0.0011, 0.4084], ["S", "16f", 0.125, 0.2862, 0.125]], "relaxed_in": "r²SCAN+U+rVV10 (U = 1.7 eV on Mn)", "starting_structure": "a measured one from the Crystallography Open Database"}, "values": {"is_altermagnet": false, "largest_spin_moment_within_a_sphere_μB": 4.28, "best_other_order_less_best_altermagnet_meV_per_magnetic_atom": -1.0}, "ground_state": {"method": "r²SCAN+U+rVV10", "program": "dft", "energy_above_hull_meV_per_atom": 138, "magnetic_order": "antiferromagnetic"}, "notes_on_the_results": {"notes": ["In the calculated order, spins are opposed in all of the Mn–Mn pairs at 4.81 Å and in all at 5.10 Å. The real crystal's pattern can be another.", "It isn't an altermagnet, since an inversion takes one spin's atoms to the other's, which makes the two spins' bands the same at every k-point. Of the orders that were searched, the best altermagnet lies 1 meV per Mn higher. That compares the best order of each sort on the structure and k-points of the search's rougher runs, and so leaves out what each gains by relaxing."]}}